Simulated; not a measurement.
{"formula": "Cs2LiCdSb2", "space_group": "Ibam", "property": "relaxed structure and formation energy", "method": {"name": "r²SCAN+rVV10", "program": "our DFT code", "known_error": "On compounds with a large volume per atom in our tests, it missed measured formation enthalpies by 0.06 eV per atom and volumes by 1.7% on average. Its competing phases and elements may have used any of our builds. Put on one zero, their energies agreed within 0.13 meV per atom in nine of ten, but about one magnetic run in fifty ended in another state."}, "notes": ["A learned potential took the relaxation's first steps, and DFT finished it. No distortion of lower symmetry was looked for, except any that an order of spins or orbitals brings, so the crystal may be unstable against one.", "The values with spin–orbit coupling rest on a further run, with no atom moved and the spins started along c. All the others leave it out. In our tests on six compounds, our DFT code and VASP differed by 0.01 eV per atom on average in the coupling's effect on the formation energy.", "The hull is built from a list of measured and predicted phases of these elements, in the same method. Most of those were relaxed by a learned potential and then loosely by DFT, which in a few left the potential's cell as it was.", "The states at the Fermi level are averaged over about 0.1 eV.", "The formation energy is relative to bcc Cs, bcc Li, hcp Cd and rhombohedral Sb.", "Our list of phases has no other structure of this formula, so none was compared."], "caution": "Some of these results are doubtful; see the notes after them.", "values": {"formation_energy_eV_per_atom": -0.55, "energy_above_hull_meV_per_atom": 55, "cohesive_energy_eV_per_atom": 2.23, "band_gap_eV": 0.0, "states_at_fermi_level_per_eV_per_atom": 0.67, "unenhanced_sommerfeld_coefficient_mJ_per_K2_per_mol_of_atoms": 1.59, "density_g_per_cm3": 4.87, "volume_Å3_per_atom": 35.73, "magnetic_order": "ferromagnetic", "kind_of_order_is_decided_in_this_method": false, "net_moment_μB_per_formula_unit": 0.47, "formation_energy_with_spin_orbit_eV_per_atom": -0.562, "band_gap_with_spin_orbit_eV": 0.0, "dimensions_of_bonding": 3, "is_polar": false, "nearest_neighbours_Å": {"Cd–Sb": 2.91, "Li–Sb": 2.93, "Cs–Sb": 3.81}, "neighbours": {"Cs": "5 Sb at 3.81 to 4.09 Å, 2 Li at 3.87 Å, 2 Cd at 3.89 Å and 4 Cs (2 at 4.40 and 2 at 4.42 Å) [1 more Sb at 4.47 Å]", "Li": "4 Sb at 2.93 Å, 2 Cd at 3.52 Å, 2 Li at 3.55 Å and 4 Cs at 3.87 Å", "Cd": "4 Sb at 2.91 Å, 2 Li at 3.52 Å, 2 Cd at 3.55 Å and 4 Cs at 3.89 Å", "Sb": "2 Cd at 2.91 Å, 2 Li at 2.93 Å and 5 Cs at 3.81 to 4.09 Å [1 more Cs at 4.47 Å]"}, "lowest_mixture_of_other_formulas": [{"formula": "CsCdSb", "space_group": "P4/nmm", "share_of_atoms": 0.5, "formation_energy_eV_per_atom": -0.534, "structure_is_by_analogy": true}, {"formula": "CsLi2Sb", "space_group": "Pmmn", "share_of_atoms": 0.333, "formation_energy_eV_per_atom": -0.703, "structure_is_from": "OQMD"}, {"formula": "CsSb", "space_group": "P2_12_12_1", "share_of_atoms": 0.167, "formation_energy_eV_per_atom": -0.621, "structure_is_from": "the Materials Project"}], "energy_above_that_mixture_meV_per_atom": 55}, "structure": {"cell": {"a": 7.045, "b": 17.127, "c": 7.107}, "sites": [["Cs", "8j", 0.2466, 0.1732, 0], ["Li", "4a", 0, 0, 0.25], ["Cd", "4b", 0.5, 0, 0.25], ["Sb", "8j", 0.2473, 0.4121, 0]], "relaxed_in": "r²SCAN+rVV10", "before_relaxation": {"source": "a calculated one from the Alexandria database", "space_group": "Ibam", "cell": {"a": 7.136, "b": 17.549, "c": 7.228}, "sites": [["Cs", "8j", 0.247, 0.1691, 0], ["Li", "4a", 0, 0, 0.25], ["Cd", "4b", 0.5, 0, 0.25], ["Sb", "8j", 0.2483, 0.4134, 0]]}}, "notes_on_the_results": {"notes": ["The magnetic order is undecided, since the lowest states are too close to rank with confidence. DFT often gives a metal weak moments that the real one lacks, so this one's may not be real.", "Its states at the Fermi level have no value with spin–orbit coupling, since the ground state and the further runs with it and without it don't all have the same net moment, which may or may not be the coupling's doing."]}, "run_times": {"relaxation_and_ground_state": ["The learned potential PET-MAD, first guess at the structure, which DFT may not use (12 atoms): 11 s on 4 vCPUs (AMD EPYC).", "Our DFT code, r²SCAN+rVV10 single point, 3 runs (12 atoms): from 20 s (75 k-points, light settings) to 48 s (24 k-points, spin-polarised) on 4 vCPUs (Intel Xeon), summing to 92 s.", "Our DFT code, r²SCAN+rVV10 single point, 7 runs (spin-polarised, light settings): from 9 s (12 atoms, 75 k-points) to 49 s (24 atoms, 36 k-points) on 16 vCPUs (Intel Xeon), summing to 3.1 min.", "Our DFT code, r²SCAN+rVV10 relaxation, 3 runs (12 atoms): from 17 s (200 k-points, 2 steps) to 59 s (200 k-points, spin-polarised, 3 steps) on 16 vCPUs (Intel Xeon), summing to 1.8 min.", "Our DFT code, r²SCAN+rVV10 single point with band energies (12 atoms, 200 k-points, bands at 108 k-points, spin-polarised): 88 s on 16 vCPUs (Intel Xeon).", "Our DFT code, r²SCAN+rVV10 single point with density of states, 2 runs (12 atoms, 48 k-points, 384-point k-mesh for the density of states, spin-polarised): 40 to 55 s each on 16 vCPUs (Intel Xeon).", "Our DFT code, r²SCAN+rVV10+SOC single point with density of states (12 atoms, 48 k-points, 384-point k-mesh for the density of states): 79 s on 16 vCPUs (Intel Xeon).", "Together these used 2.6 vCPU-hours."]}}